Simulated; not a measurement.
{"formula": "GaO", "space_group": "Imm2", "property": "effective masses", "method": {"name": "r²SCAN without spin–orbit coupling or phonons, as the bare bands' conductivity masses, averaged over each edge's carriers at 300 K", "program": "The DFT code and BoltzTraP2 26.3.1", "known_error": "In our tests against HSE06 with spin–orbit coupling, r²SCAN's mean masses were 8% off for the electrons of 12 semiconductors and 13% off for the holes of nine, which were mostly too light."}, "notes": ["A carrier's mass is the harmonic mean over directions.", "The distance to the next band is the least at one k-point, among the states within 0.1 eV of the edge.", "Coordinates of k are in the reciprocal axes of the conventional cell.", "The remaining notes are on the crystal's structure and ground state.", "The crystal lies 37 meV per atom above another structure of this formula, one from our own calculations in space group Pbca.", "The gap in r²SCAN is typically 20 to 30% too narrow, by our tests."], "structure": {"cell": {"a": 3.082, "b": 8.15, "c": 4.87}, "sites": [["Ga", "4d", 0, 0.1488, 0], ["O", "4d", 0, 0.2507, 0.3504]], "relaxed_in": "r²SCAN", "starting_structure": "a calculated one from the Alexandria database"}, "values": {"electron_mass_mₑ": 0.27, "electron_masses_by_direction_mₑ": {"along b": 0.19, "along a": 0.34, "along c": 0.34}, "electron_density_of_states_mass_mₑ": 0.28, "effective_density_of_conduction_states_at_300_K_per_cm3": 3.6e+18, "conduction_bottom_at": "zone-boundary point k = (0, 1, 0)", "distance_to_the_next_conduction_band_eV": 1.89, "hole_mass_mₑ": 0.57, "hole_masses_by_direction_mₑ": {"along b": 0.24, "along c": 1.0, "along a": 7.9}, "hole_density_of_states_mass_mₑ": 1.9, "effective_density_of_valence_states_at_300_K_per_cm3": 6.4e+19, "valence_top_at": "near k = (0.13, 1, 0)", "distance_to_the_next_valence_band_eV": 1.72}, "ground_state": {"method": "r²SCAN", "program": "dft", "energy_above_hull_meV_per_atom": 37, "magnetic_order": "none"}, "run_times": {"this_property": ["r²SCAN single point with band energies, 6 runs (4 atoms, 135 k-points): from 5 s (bands at 1 k-point) to 10 s (bands at 320 k-points) on 4 vCPUs (AMD EPYC), summing to 45 s.", "BoltzTraP2, band interpolation and Boltzmann transport (4 atoms, 2 bands, 573 irreducible k-points): 10 s on 4 vCPUs (AMD EPYC).", "Together these used 3.7 vCPU-minutes."]}}